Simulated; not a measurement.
{"material": "NiAl(110) on Nb-ended Nb₂AlC(0001) (211 MAX structure)", "family": "metal films on conducting carbides and nitrides", "design": {"metal": "NiAl(110)", "substrate": "Nb2AlC(0001):Nb"}, "interface": "NiAl(110) on Nb-ended Nb₂AlC(0001) (211 MAX structure)", "metal_structure": "caesium chloride", "model": "A clean film on a clean face, at 0 K. It is strained to a common cell with at least six of its atoms to a layer, and never to a smaller one or a multiple of that, even where the two lattices match, so it usually meets the face at many different sites. The work of adhesion is the work to part them, or twice the metal's surface energy if that is less. The contact angle follows from it by the Young–Dupré equation.", "method": "r²SCAN+rVV10 with PAW at 450 eV, in the DFT code. The learned potential PET-MAD searched for the face's reconstruction and the film's placing, and DFT relaxed the lowest that it found, with the ceramic's lower half held and the film's outer layers rigid. There is no dipole correction. Each material's crystal and surface energy, and an insulator's band edges, were calculated once beforehand, and aren't among this design's timed runs.", "check_against_measurements": {"summary": "The work of adhesion was compared with published wetting, mostly read at second hand (Samsonov 1980, Xiao 1996, Nicholas 1998, Frage 2002, and others). Nearly all is of liquid drops, whose works were divided by 0.78, the median ratio of the liquids' measured tensions to the calculated surface energies. Only six pairs on these crystals were scored, too few for a verdict. Changes between Ag, Cu, Co and Ni on TiN were 0.89 J/m² off, against 1.68 for predicting none. The one change of substrate was 2.7 J/m² off, against a single doubtful angle for Co on ZrN, so the least change is supported only for a change of metal. On TiN and TiC, Ag, Cu, Co and Sn came out 0.5 to 1.2 J/m² too high. Pairs that reacted in the laboratory or were disputed were left out, though some are allowed here, such as Co on TiC. The angle was not scored, and the height is unchecked. Those six are all on the rock salt structure. Two that were found later, Cu on Mo₂C and Ag on Ti₂SnC, were missed by 0.1 and 0.2 J/m². The second was calculated to wet fully, so its value is just twice silver's surface energy. The other structures are unchecked, as are films of Sb, Bi and compounds.", "properties": {"work of adhesion": {"bar": "missed, with an error in a change of 1.30 J/m² where at most 0.45 was allowed, on 4 independent changes where 8 were needed", "least_change_taken_as_resolved": "1.5 J/m²"}}}, "warnings": ["This face's ending names its highest atoms, or an ionic crystal's highest cation, which needn't make up its whole outer plane.", "The film is perfectly ordered, and none of its elements is let gather at a face. Its contact angle is only formal."], "work_of_adhesion_J_per_m2": 4.0, "work_to_part_J_per_m2": 4.37, "work_to_part_before_sides_relax_J_per_m2": 4.68, "work_to_part_by_PET_MAD_J_per_m2": 3.95, "given_back_as_sides_relax_J_per_m2": {"film": 0.2, "ceramic": 0.11}, "contact_angle_degrees": 0, "metal_surface_energy_J_per_m2": 2.0, "ceramic_surface_energy_mean_of_both_faces_J_per_m2": 2.66, "first_layer_above_highest_ceramic_atom_angstrom": 2.22, "first_layer_to_nearest_ceramic_atom": {"Al–Nb": {"least_angstrom": 2.77, "mean_angstrom": 2.79, "film_atoms": 6, "film_atoms_near_the_least": 6, "near_means_within_angstrom": 0.35}, "Al–C": {"least_angstrom": 3.64, "mean_angstrom": 3.73, "film_atoms": 6, "film_atoms_near_the_least": 6, "near_means_within_angstrom": 0.35}, "Al–Al": {"least_angstrom": 7.2, "mean_angstrom": 7.21, "film_atoms": 6, "film_atoms_near_the_least": 6, "near_means_within_angstrom": 0.35}, "Ni–Nb": {"least_angstrom": 2.49, "mean_angstrom": 2.56, "film_atoms": 6, "film_atoms_near_the_least": 6, "near_means_within_angstrom": 0.35}, "Ni–C": {"least_angstrom": 3.58, "mean_angstrom": 3.81, "film_atoms": 6, "film_atoms_near_the_least": 5, "near_means_within_angstrom": 0.35}, "Ni–Al": {"least_angstrom": 7.11, "mean_angstrom": 7.19, "film_atoms": 6, "film_atoms_near_the_least": 6, "near_means_within_angstrom": 0.35}}, "in_the_top_angstrom_of_a_cell_of_the_bare_face": "1 Nb", "area_angstrom2": 66.5, "film_principal_strains": [0.0226, -0.0607], "angle_as_laid_between_film_shortest_in_plane_bond_and_face_shortest_repeat_degrees": 27.0, "k_mesh": [5, 2, 1], "crystals": ["Nb₂AlC is indexed in P63/mmc, with a = 3.099 Å, c = 13.924 Å, as DFT relaxed it. It started from the Materials Project's entry mp-996162, which PET-MAD relaxed first.", "NiAl is indexed in Pm-3m, with a = 2.857 Å, as DFT relaxed it. It started from the Crystallography Open Database's entry 9008802, which PET-MAD relaxed first."], "structure_relaxed_by_PET_MAD": {"cell_angstrom": [[4.648, 2.684, 0.0], [-6.198, 10.735, 0.0], [0.0, 0.0, 31.239]], "elements": ["Nb", "Nb", "Nb", "Nb", "Nb", "Nb", "Nb", "Nb", "C", "C", "C", "C", "C", "C", "C", "C", "Nb", "Nb", "Nb", "Nb", "Nb", "Nb", "Nb", "Nb", "Al", "Al", "Al", "Al", "Al", "Al", "Al", "Al", "Nb", "Nb", "Nb", "Nb", "Nb", "Nb", "Nb", "Nb", "C", "C", "C", "C", "C", "C", "C", "C", "Nb", "Nb", "Nb", "Nb", "Nb", "Nb", "Nb", "Nb", "Al", "Al", "Al", "Al", "Al", "Al", "Al", "Al", "Al", "Al", "Al", "Al", "Al", "Al", "Ni", "Ni", "Ni", "Ni", "Ni", "Ni", "Al", "Al", "Al", "Al", "Al", "Al", "Ni", "Ni", "Ni", "Ni", "Ni", "Ni", "Al", "Al", "Al", "Al", "Al", "Al", "Ni", "Ni", "Ni", "Ni", "Ni", "Ni", "Al", "Al", "Al", "Al", "Al", "Al", "Ni", "Ni", "Ni", "Ni", "Ni", "Ni"], "positions_angstrom": [[0.016, 8.95, 17.126], [-3.072, 8.894, 17.24], [1.557, 6.256, 17.169], [-1.578, 6.306, 17.237], [3.103, 3.579, 17.351], [0.015, 3.587, 17.142], [-1.546, 11.631, 17.167], [-4.63, 11.632, 17.142], [-4.635, 8.066, 15.95], [-3.086, 10.706, 15.974], [-3.076, 5.366, 15.949], [-1.553, 8.045, 15.928], [-1.548, 2.66, 15.976], [-0.014, 5.387, 15.973], [-6.213, 10.742, 15.977], [1.578, 2.696, 15.977], [-3.094, 7.156, 14.685], [-1.55, 9.844, 14.691], [-1.539, 4.477, 14.701], [0.007, 7.147, 14.691], [-0.005, 1.781, 14.716], [1.567, 4.465, 14.71], [-4.636, 9.84, 14.7], [-3.093, 12.536, 14.712], [-0.001, 8.946, 12.444], [-3.101, 8.949, 12.446], [1.556, 6.254, 12.449], [-1.548, 6.258, 12.446], [3.099, 3.578, 12.453], [0.005, 3.575, 12.452], [-1.553, 11.639, 12.449], [1.55, 0.901, 12.452], [-3.099, 7.157, 10.206], [-1.55, 9.84, 10.206], [-1.55, 4.473, 10.206], [0.0, 7.157, 10.206], [0.0, 1.789, 10.206], [1.55, 4.473, 10.206], [-4.648, 9.84, 10.206], [3.099, 1.789, 10.206], [-4.647, 8.052, 8.96], [-3.098, 10.736, 8.96], [-3.098, 5.368, 8.96], [-1.548, 8.052, 8.96], [-1.548, 2.684, 8.96], [0.001, 5.368, 8.96], [0.001, 0.0, 8.96], [1.551, 2.684, 8.96], [0.003, 8.947, 7.708], [-3.096, 8.947, 7.708], [1.552, 6.263, 7.708], [-1.547, 6.263, 7.708], [3.102, 3.58, 7.708], [0.003, 3.58, 7.708], [-1.547, 11.631, 7.708], [-4.646, 11.631, 7.708], [-3.099, 7.157, 5.5], [-1.549, 9.841, 5.5], [-1.549, 4.473, 5.5], [0.0, 7.157, 5.5], [0.0, 1.789, 5.5], [1.55, 4.473, 5.5], [-4.648, 9.841, 5.5], [3.099, 1.789, 5.5], [-3.371, 6.987, 19.492], [-1.372, 3.348, 19.517], [-5.52, 10.536, 19.517], [-1.139, 8.275, 19.518], [1.041, 4.69, 19.504], [-3.155, 11.954, 19.503], [-3.325, 9.551, 19.632], [-1.126, 5.742, 19.626], [0.838, 2.261, 19.482], [-5.566, 8.022, 19.495], [-3.574, 4.569, 19.495], [-1.452, 0.935, 19.852], [-4.44, 8.748, 21.634], [-2.375, 5.173, 21.633], [-0.27, 1.615, 21.708], [-2.096, 10.1, 21.644], [-0.033, 6.525, 21.643], [1.994, 2.922, 21.694], [-2.239, 7.634, 21.642], [-0.178, 4.069, 21.616], [-4.297, 11.203, 21.618], [-4.56, 6.294, 21.589], [-2.493, 2.708, 21.645], [-6.633, 9.877, 21.643], [-3.399, 6.963, 23.719], [-1.333, 3.385, 23.719], [-5.465, 10.541, 23.719], [-1.075, 8.305, 23.719], [0.991, 4.726, 23.719], [-3.141, 11.883, 23.719], [-3.27, 9.423, 23.719], [-1.204, 5.845, 23.719], [0.862, 2.266, 23.719], [-5.594, 8.081, 23.719], [-3.528, 4.503, 23.719], [-1.462, 0.925, 23.719], [-4.432, 8.752, 25.739], [-2.366, 5.174, 25.739], [-0.3, 1.596, 25.739], [-2.108, 10.094, 25.739], [-0.042, 6.516, 25.739], [2.024, 2.937, 25.739], [-2.237, 7.634, 25.739], [-0.171, 4.056, 25.739], [-4.303, 11.212, 25.739], [-4.561, 6.292, 25.739], [-2.495, 2.714, 25.739], [-6.627, 9.87, 25.739]]}, "structure_relaxed_by_DFT": {"cell_angstrom": [[4.648, 2.684, 0.0], [-6.198, 10.735, 0.0], [0.0, 0.0, 31.239]], "elements": ["Nb", "Nb", "Nb", "Nb", "Nb", "Nb", "Nb", "Nb", "C", "C", "C", "C", "C", "C", "C", "C", "Nb", "Nb", "Nb", "Nb", "Nb", "Nb", "Nb", "Nb", "Al", "Al", "Al", "Al", "Al", "Al", "Al", "Al", "Nb", "Nb", "Nb", "Nb", "Nb", "Nb", "Nb", "Nb", "C", "C", "C", "C", "C", "C", "C", "C", "Nb", "Nb", "Nb", "Nb", "Nb", "Nb", "Nb", "Nb", "Al", "Al", "Al", "Al", "Al", "Al", "Al", "Al", "Al", "Al", "Al", "Al", "Al", "Al", "Ni", "Ni", "Ni", "Ni", "Ni", "Ni", "Al", "Al", "Al", "Al", "Al", "Al", "Ni", "Ni", "Ni", "Ni", "Ni", "Ni", "Al", "Al", "Al", "Al", "Al", "Al", "Ni", "Ni", "Ni", "Ni", "Ni", "Ni", "Al", "Al", "Al", "Al", "Al", "Al", "Ni", "Ni", "Ni", "Ni", "Ni", "Ni"], "positions_angstrom": [[0.027, 8.961, 17.104], [-3.039, 8.918, 17.222], [1.588, 6.273, 17.157], [-1.542, 6.326, 17.217], [3.116, 3.589, 17.318], [0.025, 3.595, 17.123], [-1.519, 11.654, 17.153], [-4.621, 11.642, 17.124], [-4.612, 8.073, 15.932], [-3.066, 10.738, 15.948], [-3.061, 5.386, 15.932], [-1.526, 8.064, 15.896], [-1.529, 2.684, 15.935], [0.021, 5.394, 15.948], [-6.187, 10.752, 15.937], [1.583, 2.702, 15.952], [-3.075, 7.17, 14.671], [-1.536, 9.859, 14.677], [-1.527, 4.497, 14.684], [0.024, 7.157, 14.677], [0.011, 1.794, 14.698], [1.584, 4.476, 14.693], [-4.615, 9.846, 14.684], [-3.078, 12.551, 14.692], [0.007, 8.95, 12.437], [-3.085, 8.953, 12.436], [1.569, 6.265, 12.442], [-1.536, 6.27, 12.436], [3.114, 3.587, 12.442], [0.016, 3.582, 12.445], [-1.537, 11.645, 12.442], [1.561, 0.906, 12.445], [-3.099, 7.157, 10.206], [-1.55, 9.84, 10.206], [-1.55, 4.473, 10.206], [0.0, 7.157, 10.206], [0.0, 1.789, 10.206], [1.55, 4.473, 10.206], [-4.648, 9.84, 10.206], [3.099, 1.789, 10.206], [-4.647, 8.052, 8.96], [-3.098, 10.736, 8.96], [-3.098, 5.368, 8.96], [-1.548, 8.052, 8.96], [-1.548, 2.684, 8.96], [0.001, 5.368, 8.96], [0.001, 0.0, 8.96], [1.551, 2.684, 8.96], [0.003, 8.947, 7.708], [-3.096, 8.947, 7.708], [1.552, 6.263, 7.708], [-1.547, 6.263, 7.708], [3.102, 3.58, 7.708], [0.003, 3.58, 7.708], [-1.547, 11.631, 7.708], [-4.646, 11.631, 7.708], [-3.099, 7.157, 5.5], [-1.549, 9.841, 5.5], [-1.549, 4.473, 5.5], [0.0, 7.157, 5.5], [0.0, 1.789, 5.5], [1.55, 4.473, 5.5], [-4.648, 9.841, 5.5], [3.099, 1.789, 5.5], [-3.388, 6.977, 19.492], [-1.388, 3.333, 19.522], [-5.538, 10.526, 19.521], [-1.158, 8.262, 19.51], [1.018, 4.687, 19.503], [-3.168, 11.931, 19.503], [-3.368, 9.534, 19.611], [-1.16, 5.708, 19.599], [0.816, 2.246, 19.42], [-5.59, 7.987, 19.459], [-3.614, 4.566, 19.463], [-1.478, 0.916, 19.803], [-4.468, 8.732, 21.6], [-2.404, 5.158, 21.597], [-0.296, 1.601, 21.662], [-2.125, 10.086, 21.603], [-0.062, 6.51, 21.6], [1.97, 2.91, 21.651], [-2.267, 7.62, 21.628], [-0.204, 4.057, 21.595], [-4.322, 11.188, 21.598], [-4.59, 6.279, 21.561], [-2.52, 2.694, 21.638], [-6.659, 9.864, 21.636], [-3.421, 6.952, 23.695], [-1.355, 3.373, 23.695], [-5.487, 10.53, 23.695], [-1.097, 8.294, 23.695], [0.969, 4.715, 23.695], [-3.163, 11.872, 23.695], [-3.292, 9.412, 23.695], [-1.226, 5.834, 23.695], [0.84, 2.255, 23.695], [-5.616, 8.07, 23.695], [-3.55, 4.492, 23.695], [-1.484, 0.913, 23.695], [-4.454, 8.741, 25.715], [-2.388, 5.163, 25.715], [-0.322, 1.584, 25.715], [-2.13, 10.083, 25.715], [-0.064, 6.504, 25.715], [2.002, 2.926, 25.715], [-2.259, 7.623, 25.715], [-0.193, 4.044, 25.715], [-4.325, 11.201, 25.715], [-4.583, 6.281, 25.715], [-2.517, 2.702, 25.715], [-6.649, 9.859, 25.715]]}, "work_of_adhesion_is_capped": "The calculated work to part is larger than the metal's own work of cohesion, so the work of adhesion is the latter. The work to part is the interface's, and a margin of under about 0.1 J/m² doesn't settle which would break first.", "run_times": ["search of a film's placings with PET-MAD (112 atoms): 55 s on 16 vCPUs (AMD EPYC).", "r²SCAN+rVV10 relaxation of a slab, 5 runs (48 to 112 atoms): 35 to 186 s each on 16 vCPUs (AMD EPYC)."]}